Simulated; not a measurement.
{"formula": "P4N4F8", "space_group": "P2_1/c", "property": "orbital make-up of the electronic states", "method": {"name": "r²SCAN+rVV10, with Löwdin's projections of the states", "program": "our DFT code", "known_error": "In our tests on 61 crystals, our DFT code and VASP agreed within 0.05 eV on a centre and 1 point on a share nine times in ten, but another choice of orbitals often changes a share by 10 to 60% of itself, and typically moves a centre by 0.1 eV, or by 0.3 for an early metal's d and 0.7 for a metal's p."}, "notes": ["Our DFT code projects the states on free atoms' orbitals, made orthogonal by Löwdin's method, and our own script averages over energy, so counts and shares are approximate.", "A shell's centre is the mean energy of the middle 80% of its filled states, over all its element's atoms, and its marks are the means around their 10% and 90% points. Its count includes its share of the bonds, so a formally empty shell has one too.", "What a shell has below the lowest energy that is counted, as in the 2s bands of N, O and F, is left out, so its count can be short.", "Energies are from the valence-band top, and states are counted down to −12 eV. A shell may have gaps between its marks, so its centre is a mean and needn't be a level. Weight in a distant band can pull a mark far out, and the centre too.", "The shares of the highest filled and the lowest empty state are means over any states that are degenerate with them. Those within 0.3 eV can differ, since a flatter band nearby can outweigh that state.", "The remaining notes are on the crystal's structure and ground state.", "In a crystal of molecules, the gap in r²SCAN+rVV10 was typically 35 to 45% narrower than by G₀W₀ in our tests."], "caution": "Some of these results are doubtful; see the notes after them.", "structure": {"cell": {"a": 4.676, "b": 13.396, "c": 7.215, "beta": 108.86}, "sites": [["P", "4e", 0.0609, 0.1206, 0.189], ["P", "4e", 0.3528, 0.5713, 0.7108], ["N", "4e", 0.2155, 0.6102, 0.4987], ["N", "4e", 0.2817, 0.0333, 0.2769], ["F", "4e", 0.0589, 0.6585, 0.1493], ["F", "4e", 0.3094, 0.6498, 0.855], ["F", "4e", 0.2507, 0.2119, 0.1707], ["F", "4e", 0.3009, 0.0781, 0.7392]], "relaxed_in": "r²SCAN+rVV10", "starting_structure": "a calculated one from the Materials Project"}, "values": {"filled_shells": {"P 3p": {"electrons_per_atom": 1.2, "centre_eV": -6.89, "lower_mark_eV": -9.9, "upper_mark_eV": -1.8}, "N 2p": {"electrons_per_atom": 4.4, "centre_eV": -2.87, "lower_mark_eV": -8.6, "upper_mark_eV": -0.4}, "F 2p": {"electrons_per_atom": 5.4, "centre_eV": -5.67, "lower_mark_eV": -8.1, "upper_mark_eV": -4.1}}, "shares_within_0.3_eV_of_the_valence_band_top_percent": {"N 2p": 91, "F 2p": 5, "P 3p": 1, "the rest": 3}, "shares_within_0.3_eV_of_the_conduction_band_bottom_percent": {"F 2p": 5, "P 3p": 4, "N 2p": 2, "the rest": 89}, "shares_of_the_highest_filled_state_percent": {"N 2p": 91, "F 2p": 5, "P 3p": 1, "the rest": 3}, "shares_of_the_lowest_empty_state_percent": {"F 2p": 5, "N 2p": 2, "P 3p": 1, "the rest": 91}}, "ground_state": {"method": "r²SCAN+rVV10", "program": "our DFT code", "energy_above_hull_meV_per_atom": 0, "magnetic_order": "none"}, "notes_on_the_results": {"notes": ["The rest of the states lies in shells that aren't named, such as most elements' outer s, or in no orbital, as between the atoms. At the conduction-band bottom it is so large that the named shells are a poor description.", "The remaining notes are on the crystal's structure and ground state.", "The crystal's relaxation moved far from the starting structure."]}, "run_times": {"this_property": ["Our DFT code, r²SCAN+rVV10 single point with density of states (32 atoms, 72 k-points, 520-point k-mesh for the density of states): 85 s on 16 vCPUs (Intel Xeon)."]}}